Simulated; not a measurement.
{"step": "HN(CH3)2* → CH3NHCH2* + H*", "face": "CoSi₂(111)", "about": "Part of a network of reactions for the thermal atomic layer deposition of CoSi2 on itself. The slab was cut from the crystal at rev-vdW-DF2's lattice (a = 5.349 Å), and is 10.7 Å thick, with its lowest 50% of atoms held and Si outermost. In rev-vdW-DF2 it had the lowest surface energy of 18 endings of 9 low-index faces that aren't polar, each in its smallest cell, at chemical potentials midway between those of the film's equilibria with its two neighbouring solids. In rev-vdW-DF2's tests of this slab with Cl, CO and an adatom, a finer k-mesh than the energies' moved an energy of adsorption by up to 0.02 eV (1.6%), a wider cell (where the site was the same) by 0.01 eV (1.2%), and more held layers by 0.09 eV (7.5%), where the percentages are of those energies' mean size.", "method": "Plane-wave PAW DFT in our DFT code. rev-vdW-DF2 made the structures and vibrations, from starts that learned potentials proposed, and r²SCAN+rVV10, optB88-vdW and RPBE are single points on those structures. optB88-vdW is close kin to rev-vdW-DF2, so their agreement shows little, and RPBE has no dispersion, so it binds large fragments too weakly. A star marks what is adsorbed. Each fragment is alone in its cell on a clean face, where a film that grows is crowded and rough. Energies are electronic, with no zero-point energy unless they say so. The slab is Co36Si72, with its lowest 54 atoms held, in a cell of 1.12 nm² by 27.5 Å, with a dipole correction. Its k-mesh is 2×2 shifted for structures and 3×3 shifted for energies, which are extrapolated from a Gaussian smearing of 0.2 eV. Each energy had a search for lower electronic states. rev-vdW-DF2's also tested for a magnet, and the other methods have spin only where it found one. Wavenumbers are with the slab held still, so by the reduced mass the stretch of a bond to one of its atoms is too low, by up to about half where that atom is much the lighter. Reactants and products are each at their lowest found, and apart, from runs that aren't among those timed here. Free molecules and solids were relaxed in rev-vdW-DF2 too, in cells and meshes of their own, and each method has one cutoff for them and the slab. Atoms count as bonded within 1.22 times the sum of their covalent radii plus 0.1 Å, and hollows of different stacking aren't told apart.", "search": "The learned potential PET-MAD began 18 scans and 40 guesses with the bonds half made, and refined the lowest, which it also tried at 24 other places. Another learned potential climbed from 32 copies of the lowest tops. DFT tried 2 of the lowest paths, and a lower one may exist. Moves between sites and conformers are taken to be faster than the step. One calculator jumped between all these structures, which is the likely cause of any warning on its trajectory's energy.", "known_errors": ["Against 15 barriers of small molecules on Ru, Rh, Ir and NiAl, derived from measurements (three are those of functionals that match molecular beams, one of them RPBE), the mean absolute error was 0.41 eV (46% of the mean size) in rev-vdW-DF2, 0.50 (55%) in r²SCAN+rVV10, 0.35 (39%) in optB88-vdW and 0.16 (18%) in RPBE. On average rev-vdW-DF2 put the 7 from the gas 0.56 eV (77%) too low, the 5 splittings on the surface 0.29 eV (31%) too low and the 3 recombinations 0.28 eV (22%) too high. In rev-vdW-DF2, 29 differences between them of over 0.2 eV (0.87 on average) were 58% off, and 86% had the right sign. So rev-vdW-DF2 missed our pass mark (0.2 eV and 25%, with differences under 50% off and 85% right in sign). RPBE met it. Trends between faces are barely tested. No measured case had a halogen, a precursor or a large ligand, or was on Mo or a silicide.", "A random 162 steps were searched again on PET-MAD alone, about three times as hard and from another seed. In rev-vdW-DF2 its top was over 0.1 eV lower (about 14% of a typical barrier) in 24, and that much higher in 11. Only 10 of the lower ones were converged saddles that lead to the products, and those were at most 0.5 eV lower.", "As a test of the program alone, VASP made r²SCAN+rVV10 single points on the same structures for 1099 steps of smaller fragments without spin. Its barriers differed from our DFT code's by a mean 0.004 eV (0.6% of their mean size), and by at most 0.03."], "outcome": "The top is a saddle that was converged on DFT's forces, with a negative curvature along its mode. DFT relaxations from its two sides gave the structures before and after it. Those could stop at 0.05 eV/Å, so either may be a shelf and no true minimum.", "top_above_the_reactants_eV": {"rev-vdW-DF2": 1.26, "r²SCAN+rVV10": 1.16, "optB88-vdW": 1.4, "RPBE": 1.4, "range": "0.24 eV, 18% of their mean size (0.24 eV without RPBE)"}, "top_above_the_free_molecule_eV": {"rev-vdW-DF2": 0.02, "r²SCAN+rVV10": -0.29, "optB88-vdW": 0.14, "RPBE": 0.94, "range": "1.23 eV, 354% of their mean size (0.43 eV without RPBE)", "signs": "differ"}, "reaction_energy_eV": {"rev-vdW-DF2": 0.4, "r²SCAN+rVV10": 0.24, "optB88-vdW": 0.5, "RPBE": 0.52, "range": "0.28 eV, 67% of their mean size (0.26 eV without RPBE)", "signs": "agree"}, "rates": {"about": "By transition-state theory, at kT/h over the highest in free energy of the top and the two sides, with no tunnelling, diffusion or count of equivalent paths. Where two fragments meet, a constant is per site, and is to be multiplied by both coverages. The adsorbate's atoms vibrate harmonically on a rigid slab, with imaginary modes and those under 50 cm⁻¹ raised to that, which understates the entropy of what is loosely bound.", "°C": [200, 300, 400], "forward": {"rev-vdW-DF2_zero_point_change_to_the_top_eV": -0.15, "rev-vdW-DF2_prefactor_over_the_top_at_300_°C_per_s": "1.0e+12", "log10_rate_constant_per_s": {"rev-vdW-DF2": [0.2, 2.3, 3.7], "r²SCAN+rVV10": [1.3, 3.2, 4.5], "optB88-vdW": [-1.3, 1.1, 2.7], "RPBE": [-1.4, 1.0, 2.7], "range": [2.7, 2.2, 1.8], "range_without_RPBE": [2.6, 2.1, 1.8]}}, "backward": {"rev-vdW-DF2_zero_point_change_to_the_top_eV": -0.01, "rev-vdW-DF2_prefactor_over_the_top_at_300_°C_per_s": "6.1e+12", "log10_rate_constant_per_s": {"rev-vdW-DF2": [3.6, 5.3, 6.4], "r²SCAN+rVV10": [3.1, 4.8, 6.0], "optB88-vdW": [3.4, 5.1, 6.2], "RPBE": [3.4, 5.1, 6.3], "range": [0.5, 0.5, 0.4], "range_without_RPBE": [0.5, 0.5, 0.4]}}, "from_the_gas": {"about": "Of an ideal gas that is trapped at every collision, and then either leaves or takes this step, on 15 sites a nm².", "collisions_per_site_and_s_at_10_Pa": [12000.0, 11000.0, 10000.0], "log10_chance_per_collision": {"rev-vdW-DF2": [-4.7, -4.7, -4.6], "r²SCAN+rVV10": [-1.5, -2.0, -2.3], "optB88-vdW": [-6.0, -5.7, -5.5], "RPBE": [-14.5, -12.7, -11.5], "range": [13.0, 10.7, 9.2], "range_without_RPBE": [4.5, 3.7, 3.2]}}}, "in_rev-vdW-DF2": {"apart": {"HN(CH3)2*": "N to 1 Si", "CH3NHCH2*": "C to 1 Co; N to 1 Si", "H*": "H to 1 Co and 1 Si"}, "along_the_path": {"before": {"eV_against_the_top_on_the_structures_mesh": -1.28, "parting_C7–H9_Å": 1.1, "bonded": "N to 1 Si"}, "top": {"eV_against_the_top_on_the_structures_mesh": 0.0, "parting_C7–H9_Å": 1.49, "bonded": "N to 1 Si; C to 1 Co; H to 1 Co"}, "after": {"eV_against_the_top_on_the_structures_mesh": -0.31, "parting_C7–H9_Å": 2.14, "bonded": "N to 1 Si; C to 1 Co and 1 Si; H to 1 Co and 1 Si"}}, "at_the_top": {"bonds_to_the_slab_Å": {"N5–Si(s)": [1.95], "C7–Co(s)": [2.2], "H9–Co(s)": [1.55]}, "own_bonds_Å": {"C1–N5": 1.48, "N5–C7": 1.48}, "bader_charge_e": -0.27, "bader_charges_e": {"C1": 0.29, "N5": -1.19, "C7": 0.1}, "work_function_eV": {"clean": 5.15, "with_it": 3.94}, "d_band_centre_of_the_bonded_atoms_when_clean_eV": -1.26, "largest_move_of_a_slab_atom_Å": 0.32, "wavenumbers_cm-1": "882i 80 124 183 213 233 326 408 507 613 823 873 989 1036 1060 1117 1189 1233 1387 1392 1418 1438 1442 1812 2919 2947 2980 3027 3041 3260", "structure_Å": "C1 0.00 0.00 2.86; H2 0.57 0.94 2.79; H3 0.14 -0.45 3.86; H4 -1.06 0.20 2.69; N5 0.48 -0.92 1.81; H6 1.50 -1.05 1.89; C7 -0.20 -2.24 1.73; H8 0.00 -2.86 2.62; H9 0.74 -3.15 1.03; H10 -1.28 -2.06 1.67; Si(s) 0.24 -0.48 -0.07; Co(s) 0.17 -2.81 -0.37"}}, "notes": ["No barrier was sought between the gas and its adsorbed state."], "run_times": ["a search for a fragment's poses with the learned potential PET-MAD (118 atoms): 795 s on 16 vCPUs (Intel Xeon).", "a search for a step's saddles with the learned potential PET-MAD (118 atoms): 2,829 s on 16 vCPUs (AMD EPYC).", "rev-vdW-DF2 search for a saddle and its ends in our DFT code, with the learned potential PET-MAD choosing the steps (118 atoms): 545 s on 16 vCPUs (AMD EPYC).", "rev-vdW-DF2 relaxation of a slab in our DFT code (108 atoms): 32 s on 16 vCPUs (AMD EPYC).", "rev-vdW-DF2 single point on a slab in our DFT code, with a search for lower electronic states, 3 runs (108 to 118 atoms): 19 to 602 s each on 16 vCPUs (AMD EPYC, Intel Xeon).", "r²SCAN+rVV10 single point on a slab in our DFT code, with a search for lower electronic states, 2 runs (108 to 118 atoms): 115 to 132 s each on 16 vCPUs (AMD EPYC).", "optB88-vdW single point on a slab in our DFT code, with a search for lower electronic states, 2 runs (108 to 118 atoms): 45 to 116 s each on 16 vCPUs (AMD EPYC, Intel Xeon).", "RPBE single point on a slab in our DFT code, with a search for lower electronic states, 2 runs (108 to 118 atoms): 34 to 40 s each on 16 vCPUs (AMD EPYC).", "searches for saddles and their ends with a learned potential, and not DFT (118 atoms): 19 s on one shared H100.", "rev-vdW-DF2 force constants of an adsorbate by finite differences in our DFT code, 2 runs (118 atoms): 541 to 1,196 s each on 16 vCPUs (AMD EPYC, Intel Xeon)."]}